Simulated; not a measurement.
{"formula": "Cu2SO4", "space_group": "C2/c", "property": "effective masses", "method": {"name": "r²SCAN without spin–orbit coupling or phonons, as the bare bands' conductivity masses, averaged over each edge's carriers at 300 K", "program": "The DFT code and BoltzTraP2 26.3.1"}, "notes": ["A carrier's mass is the harmonic mean over directions.", "The distance to the next band is the least at one k-point, among the states within 0.1 eV of the edge.", "Coordinates of k are in the reciprocal axes of the conventional cell.", "The remaining notes are on the crystal's structure and ground state.", "r²SCAN binds monovalent Cu in oxides too weakly against divalent Cu and the metal, by about 0.1 eV for each Cu atom in our test against measurement. So it makes Cu₂O unstable against CuO and Cu, though the real one is stable.", "r²SCAN puts Cu's and Ag's filled d levels too high, so such a compound's gap is typically 0.8 to 1.5 eV too narrow, and can close."], "caution": "Some of these results are doubtful; see the notes after them.", "values": {"electron_mass_mₑ": 0.77, "electron_masses_by_direction_mₑ": {"at 14° from the normal to the ab plane": 0.49, "along b": 0.93, "at 14° from a": 1.3}, "electron_density_of_states_mass_mₑ": 0.83, "effective_density_of_conduction_states_at_300_K_per_cm3": 1.9e+19, "conduction_bottom_at": "Γ", "distance_to_the_next_conduction_band_eV": 1.65, "hole_mass_mₑ": 3.9, "hole_masses_by_direction_mₑ": {"at 3° from the normal to the ab plane": 2.5, "at 3° from a": 4.3, "along b": 6.9}, "hole_density_of_states_mass_mₑ": 5.8, "effective_density_of_valence_states_at_300_K_per_cm3": 3.5e+20, "valence_top_at": "near k = (0, 0.64, 0)", "distance_to_the_next_valence_band_eV": 0.18}, "structure": {"cell": {"a": 9.125, "b": 4.644, "c": 9.672, "beta": 117.71}, "sites": [["Cu", "8f", 0.2298, 0.047, 0.083], ["S", "4e", 0, 0.9446, 0.25], ["O", "8f", 0.0783, 0.1337, 0.39], ["O", "8f", 0.1266, 0.238, 0.7353]], "relaxed_in": "r²SCAN", "starting_structure": "a calculated one from the Open Quantum Materials Database"}, "ground_state": {"method": "r²SCAN", "program": "dft", "energy_above_hull_meV_per_atom": 101, "magnetic_order": "none"}, "notes_on_the_results": {"notes": ["The gap of these bands, 1.59 eV, is well under HSE06's with spin–orbit coupling, 3.04, so their edges may be other states than the real ones, or have other shapes.", "The remaining notes are on the crystal's structure and ground state.", "Another structure of this formula, one from the Materials Project in space group Fddd, lies 27 meV per atom below the crystal."], "on_the_method": {"known_error": "We have no test on bands as narrow as its holes', whose masses depend strongly on the functional, and whose real carriers often hop as small polarons."}}, "run_times": {"this_property": ["r²SCAN single point with band energies, 5 runs (14 atoms, 64 k-points): from 8 s (bands at 82 k-points) to 19 s (bands at 303 k-points) on 16 vCPUs (AMD EPYC), summing to 67 s.", "r²SCAN single point with band energies (14 atoms, 64 k-points, bands at 1 k-point): 9 s on 4 vCPUs (AMD EPYC).", "BoltzTraP2, band interpolation and Boltzmann transport (14 atoms, 3 bands, 612 irreducible k-points): 6 s on 4 vCPUs (Intel Xeon).", "Together these used 19 vCPU-minutes."]}}